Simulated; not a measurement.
{"step": "Mo((CH3)3CN)2(N(CH3)2)2* → Mo((CH3)3CN)2(CH3NCH2)(N(CH3)2)* + H*", "covered_by": "Mo*, 32 in the cell, or 19.4 a nm²", "face": "tetragonal MoSi₂(112)", "about": "Part of a network of reactions for the thermal atomic layer deposition of MoSi2 on itself. The slab was cut from the crystal at rev-vdW-DF2's lattice (a = 3.215, c = 7.867 Å), and is 8.3 Å thick, with its lowest 57% of atoms held and Si outermost. In rev-vdW-DF2 it had the lowest surface energy of 19 endings of 9 low-index faces that aren't polar, each in its smallest cell, at chemical potentials midway between those of the film's equilibria with its two neighbouring solids. In rev-vdW-DF2's tests of this slab with Cl, CO and an adatom, a finer k-mesh than the energies' moved an energy of adsorption by up to 0.02 eV (1.8%), a wider cell (where the site was the same) by 0.03 eV (2.3%), and more held layers by 0.09 eV (7.4%), where the percentages are of those energies' mean size. Its outer atoms shift off their symmetric places, in patterns that lie within 0.02 eV a cell of one another. The film is taken to be this form of the crystal, though it may grow in another, or be amorphous.", "method": "Plane-wave PAW DFT in our DFT code. rev-vdW-DF2 made the structures and vibrations, from starts that learned potentials proposed, and r²SCAN+rVV10, optB88-vdW and RPBE are single points on those structures. optB88-vdW is close kin to rev-vdW-DF2, so their agreement shows little. RPBE has no dispersion, so it binds large fragments too weakly, to the slab and to each other. A star marks what is adsorbed. Energies are electronic, with no zero-point energy unless they say so. PET-MAD ran with D3 dispersion. The slab is Mo32Si80, with its lowest 64 atoms held, in a cell of 1.65 nm² by 30 Å, with a dipole correction. Its k-mesh is 2×2 shifted for structures and 2×2 shifted for energies, which are extrapolated from a Gaussian smearing of 0.2 eV. Each energy had a search for lower electronic states. rev-vdW-DF2's also tested for a magnet, and the other methods have spin only where it found one. In a bond or a structure the slab's atoms are marked (s) and the layer's (l), and z is from the slab's highest atom under the layer alone. Atoms count as bonded within 1.22 times the sum of their covalent radii plus 0.1 Å, and hollows of different stacking aren't told apart. Wavenumbers are with the slab held still, so by the reduced mass the stretch of a bond to one of its atoms is too low, by up to about half where that atom is much the lighter. The layer is held still too, so the stretch of a heavy atom's bond to one of its light atoms can be several times too low. The layer serves as the surface. Its atoms stay near their places in the lowest arrangement found in which all touch the slab, and none of the slab's moves by over about 1.8 Å. Each energy is taken against that layer alone. Whatever the equation names is added to the whole layer. Whether such a layer would form, or last at a process's temperature, isn't tested here. Each reactant and product is at its lowest found, in a cell of its own with the whole layer.", "the_layer_alone_in_rev-vdW-DF2": {"copies_by_their_bonds": {"Mo to 2 Si": 8, "Mo to 1 Mo and 3 Si": 8, "Mo to 2 Mo and 5 Si": 8, "Mo to 1 Si": 8}, "contacts_of_bonding_length_between_copies": {"Mo–Mo": 88}}, "search": "The learned potential PET-MAD began 18 scans and 40 guesses with the bonds half made, and refined the lowest. DFT tried 2 of its lowest paths, and a lower one may exist. Moves between sites are taken to be faster than the step.", "known_errors": ["Against 15 barriers of small molecules on Ru, Rh, Ir and NiAl, derived from measurements (three are those of functionals that match molecular beams, one of them RPBE), the mean absolute error was 0.41 eV (46% of the mean size) in rev-vdW-DF2, 0.50 (55%) in r²SCAN+rVV10, 0.35 (39%) in optB88-vdW and 0.16 (18%) in RPBE. On average rev-vdW-DF2 put the 7 from the gas 0.56 eV (77%) too low, the 5 splittings on the surface 0.29 eV (31%) too low and the 3 recombinations 0.28 eV (22%) too high. In rev-vdW-DF2, 29 differences between them of over 0.2 eV (0.87 on average) were 58% off, and 86% had the right sign. So rev-vdW-DF2 missed our pass mark (0.2 eV and 25%, with differences under 50% off and 85% right in sign). RPBE met it. Trends between faces are barely tested. No measured case had a halogen, a precursor or a large ligand, or was on Mo or a silicide.", "In all 26 whole reactions that were checked against tabulated enthalpies (of metal halides, carbonyls and RuO₄), all four methods put the way from the gaseous precursor to the film too far uphill, by a mean 1.6 to 1.9 eV a molecule (47% to 57% of the mean size). Their spread doesn't show this error, and how it's shared among the steps is unknown.", "That check is of clean faces. Among spectators only two values were checked, water's binding among O on Ru and CO's barrier to burning among O on Rh (with 0.44 of a layer, against the measured 0.5), and the mean absolute error was 0.18 eV (20% of the mean size) in rev-vdW-DF2, 0.33 (37%) in r²SCAN+rVV10, 0.18 (21%) in optB88-vdW and 0.27 (30%) in RPBE. These are too few for a pass.", "A lower arrangement may exist. A fragment that is no step's reactant has seldom had such a start.", "Of 161 random states and tops on covered faces, a search twice as long from another seed found one lower by over 0.1 eV for 29 (18%), by 1.12 eV at most, and only a higher one for 25. It found one for 1 of the 2 that had none.", "In 14 random cases with no spin in the narrower cells, VASP's r²SCAN+rVV10 gave the saddles' heights over their two ends within 0.008 eV of this program's on average (1.0% of their mean size), and 0.04 eV at worst."], "outcome": "On the lowest proposed path DFT couldn't converge this step's saddle, so the barrier is only an estimate, which may be too high or too low. The top is no stationary point: DFT relaxed it with its reacting coordinates held where PET-MAD's path was highest, and with springs on any other bond within the adsorbate that was about to part. ", "top_above_the_reactants_eV": {"clean": {"rev-vdW-DF2": 1.36, "r²SCAN+rVV10": 1.47, "optB88-vdW": 1.39, "RPBE": 2.11}}, "top_above_the_free_molecule_eV": {"clean": {"rev-vdW-DF2": -1.72, "r²SCAN+rVV10": -1.99, "optB88-vdW": -1.86, "RPBE": 2.05}}, "in_rev-vdW-DF2": {"apart": {"Mo((CH3)3CN)2(N(CH3)2)2*": "Mo to 5 Mo; C to 1 Mo (×3); H to 1 Mo (×4); N to 2 Mo (×2); N to 1 Mo"}, "at_the_top": {"bonds_to_the_slab_Å": {"Mo1–Mo(l)": [2.57, 2.68, 2.93, 3.06, 3.34], "C2–Mo(l)": [2.52], "H3–Mo(l)": [2.1], "N15–Mo(l)": [2.11, 2.16], "C16–Mo(l)": [2.58], "H19–Mo(l)": [2.15], "N29–Mo(l)": [2.08, 2.16], "N34–Mo(l)": [2.15], "N43–Mo(l)": [2.26], "C44–Mo(l)": [2.27], "H47–Mo(l)": [1.86, 1.99]}, "own_bonds_Å": {"C2–C6": 1.54, "C6–C7": 1.54, "C6–C11": 1.54, "Mo1–N15": 2.17, "C6–N15": 1.51, "C16–C20": 1.55, "C20–C21": 1.54, "C20–C25": 1.54, "Mo1–N29": 2.11, "C20–N29": 1.51, "Mo1–N34": 2.52, "C30–N34": 1.49, "N34–C35": 1.48, "Mo1–N43": 2.13, "C39–N43": 1.47, "N43–C44": 1.4}, "bader_charge_e": -2.07, "bader_charges_e": {"Mo1": 1.11, "C2": -0.09, "C6": 0.34, "C7": -0.0, "C11": 0.03, "N15": -1.16, "C16": -0.07, "C20": 0.34, "C21": -0.01, "C25": 0.01, "N29": -1.18, "C30": 0.25, "N34": -1.07, "C35": 0.29, "C39": 0.32, "N43": -1.13, "C44": 0.21}, "work_function_eV": {"the_layer_alone": 4.36, "with_it": 3.17}, "wavenumbers_cm-1": "537i 61 86 91 94 104 113 131 138 142 151 161 168 171 176 188 196 210 215 235 243 246 250 264 265 272 293 298 302 327 331 354 357 366 398 401 413 421 467 469 487 490 492 495 500 518 538 550 561 585 752 756 836 854 861 865 870 873 891 910 940 946 953 964 974 980 997 1016 1054 1058 1078 1087 1089 1111 1123 1126 1157 1168 1170 1182 1182 1198 1207 1275 1281 1330 1339 1352 1361 1362 1380 1385 1397 1402 1403 1404 1414 1417 1422 1424 1426 1427 1432 1434 1442 1445 1450 1453 1460 1465 1512 1521 2643 2674 2767 2812 2841 2845 2867 2874 2894 2901 2904 2917 2935 2943 2953 2960 2970 2973 2978 2982 2986 3008 3025 3038 3048 3062 3070 3073 3152"}}, "doubts": ["Some of these results are doubtful; see the notes after them."], "notes_on_the_results": {"doubts": ["In rev-vdW-DF2 1 of 4 starts of Mo((CH3)3CN)2(N(CH3)2)2* didn't stay as they were. The lowest of those became Mo((CH3)3CN)2(N(CH3)2)* + N(CH3)2*, 1.15 eV below the given state, which may be short-lived.", "The clean face's top moves an atom of the slab by 0.81 Å, so it doesn't simply lie on the face as that was cut."]}, "run_times": ["a search for a fragment's layers with the learned potential PET-MAD (150 atoms): 8,400 s on 16 vCPUs (Intel Xeon).", "anneals by molecular dynamics, and relaxations with a learned potential, and not DFT (144 atoms): 134 s on one shared H100.", "relaxations with a learned potential, and not DFT (144 atoms): 2 s on one shared H100.", "rev-vdW-DF2 relaxation of a slab in our DFT code, 4 runs (144 atoms): 392 to 1,580 s each on 16 vCPUs (AMD EPYC, Intel Xeon).", "rev-vdW-DF2 single point on a slab in our DFT code, with a search for lower electronic states, 4 runs (144 to 191 atoms): 55 to 398 s each on 16 vCPUs (AMD EPYC, Intel Xeon).", "a search for a fragment's poses with the learned potential PET-MAD (191 atoms): 4,925 s on 16 vCPUs (AMD EPYC).", "a search for a step's saddles with the learned potential PET-MAD (191 atoms): 7,116 s on 16 vCPUs (Intel Xeon).", "rev-vdW-DF2 search for a saddle and its ends in our DFT code, with the learned potential PET-MAD choosing the steps (191 atoms): 5,149 s on 16 vCPUs (AMD EPYC).", "r²SCAN+rVV10 single point on a slab in our DFT code, with a search for lower electronic states, 2 runs (144 to 191 atoms): 178 to 382 s each on 16 vCPUs (AMD EPYC, Intel Xeon).", "optB88-vdW single point on a slab in our DFT code, with a search for lower electronic states, 2 runs (144 to 191 atoms): 101 to 244 s each on 16 vCPUs (Intel Xeon).", "RPBE single point on a slab in our DFT code, with a search for lower electronic states, 2 runs (144 to 191 atoms): 61 to 131 s each on 16 vCPUs (AMD EPYC, Intel Xeon).", "rev-vdW-DF2 force constants of an adsorbate by finite differences in our DFT code, 8 runs (191 atoms): 1,423 to 3,892 s each on 16 vCPUs (AMD EPYC, Intel Xeon)."]}